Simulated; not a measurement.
{"formula": "LuAu2", "space_group": "I4/mmm", "property": "relaxed structure and ground state", "method": {"name": "BEEF-vdW", "program": "VASP 6.6.1", "in_general": "The crystal is relaxed with density functional theory in VASP, a plane-wave PAW code, using BEEF-vdW, a nonlocal van der Waals functional that was trained on molecules, solids and surfaces, with spin. DFT starts from a learned potential's guess (PET-MAD or PET-OMat) where that lies near the starting structure, and from the starting structure too where the guess goes far. A few collinear magnetic orders are tried wherever a moment survives, and the relaxation keeps the starting symmetry unless such an order lowers it. All this is at 0 K, for perfectly ordered crystals, without zero-point energy, spin–orbit coupling or a Hubbard U. VASP gives the energies, forces and stresses, and our own optimiser moves the atoms and the cell, with the stress corrected for the finite cutoff."}, "structure": {"cell": {"a": 3.713, "c": 9.09}, "sites": [["Lu", "2a", 0, 0, 0], ["Au", "4e", 0, 0, 0.3364]], "relaxed_in": "BEEF-vdW", "starting_structure": "a calculated one from the Materials Project", "before_relaxation": {"space_group": "I4/mmm", "cell": {"a": 3.645, "c": 8.897}, "sites": [["Lu", "2a", 0, 0, 0], ["Au", "4e", 0, 0, 0.3361]]}}, "values": {"volume_Å3_per_atom": 20.89, "density_g_per_cm3": 15.07, "formation_energy_eV_per_atom": -0.811, "band_gap_eV": 0.0, "magnetic_order": "none"}, "notes_on_the_results": {"notes": ["Relaxed LuAu₂: space group I4/mmm, 3 atoms in the primitive cell, 20.89 Å³ per atom, 15.07 g/cm³", "Neighbours: Lu has 10 Au (8 at 3.02 and 2 at 3.06 Å). Au has 5 Au (1 at 2.98 and 4 at 3.06 Å) and 5 Lu (4 at 3.02 and 1 at 3.06 Å). The shortest Lu–Lu distance is 3.71 Å.", "Formation energy: −0.811 eV per atom, from hcp Lu (space group P6_3/mmc) and fcc Au (space group Fm-3m).", "Magnetism: no moments. No lower state came from starting with parallel spins.", "Band gap (BEEF-vdW): none, so it is a metal. The density of states at the Fermi level, averaged over about 0.1 eV, is 0.34 per eV per atom."]}, "run_times": {"this_calculation": ["VASP, BEEF-vdW single point, 3 runs (3 atoms, light settings): from 28 s (400 k-points) to 51 s (75 k-points, spin-polarised) on 16 vCPUs, summing to 2.1 min.", "The learned potential PET-OMat, finite-difference Hessian to precondition DFT's relaxation, 2 runs (3 atoms): 8 s each on 4 vCPUs (AMD EPYC).", "VASP, BEEF-vdW relaxation, 2 runs (3 atoms): 99 s (400 k-points, 4 steps) and 2.8 min (1,600 k-points, 3 steps) on 16 vCPUs (Intel Xeon).", "VASP, BEEF-vdW single point with band energies (3 atoms, 864 k-points, bands at 153 k-points): 48 s on 16 vCPUs (Intel Xeon).", "Together these used 2.0 vCPU-hours."]}}